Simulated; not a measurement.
{"formula": "Ca2VO4", "space_group": "P2_1/c", "property": "magnetic ordering temperature, exchange couplings and magnons", "method": {"name": "r²SCAN+U (U = 1 eV on V) fit to collinear orders' energies, with a classical Monte Carlo", "program": "The DFT code and UppASD 6.0.2", "known_error": "On oxides and fluorides with a U it was mostly too low, and came within a quarter of the measured ordering temperature for 7 of 9 in our first test but only 1 of 11 in a second, where it gave 0.1 to 2 times the measured one, and it was far too high for a ferromagnetic iodide."}, "notes": ["The couplings are from the energies of collinear orders, with the relaxed crystal held. 20 runs were made, in cells of up to 56 atoms. The k-meshes have 16 to 30 points.", "The magnons are from linear spin-wave theory without anisotropy.", "The Curie–Weiss temperature is much rougher than an ordering temperature, and can have the wrong sign where couplings compete.", "A coupling's neighbours are the number of such pairs that an atom of its first site has, on average.", "With the same couplings, quantum spins S would have mean-field and Curie–Weiss temperatures (S + 1)/S times as large as these classical ones.", "With a U the couplings and magnons may still be too strong. Classical spins order too low, which can hide that in the temperature.", "The remaining notes are on the crystal's structure and ground state.", "r²SCAN+U can choose the wrong magnetic order, or give one to a crystal that really has none.", "A U can give moments to a compound with one d electron that really has none, as it does the metal SrVO₃, and VO₂, whose ions really pair."], "caution": "The crystal's structure or ground state is in some doubt; see the notes after the results.", "values": {"neel_temperature_K": 4.6, "mean_field_temperature_K": 16, "curie_weiss_temperature_K": -11, "model_keeps_the_order": true, "magnon_bandwidth_meV": 7.4, "fastest_magnon_speed_km_per_s": 2.9, "slowest_magnon_speed_km_per_s": 0.89, "mean_spins_with_what_they_induce_μB": {"V": 1.0}, "chief_couplings": [{"pair": "V–V", "distance_Å": 3.89, "neighbours": 1, "spins": "opposed", "J_meV": -0.48}, {"pair": "V–V", "distance_Å": 4.66, "neighbours": 2, "spins": "parallel", "J_meV": 0.22}, {"pair": "V–V", "distance_Å": 4.77, "neighbours": 1, "spins": "opposed", "J_meV": -0.1}, {"pair": "V–V", "distance_Å": 4.87, "neighbours": 1, "spins": "opposed", "J_meV": -0.09}, {"pair": "V–V", "distance_Å": 5.25, "neighbours": 2, "spins": "opposed", "J_meV": 0.1}, {"pair": "V–V", "distance_Å": 5.6, "neighbours": 1, "spins": "opposed", "J_meV": -3.13}, {"pair": "V–V", "distance_Å": 5.66, "neighbours": 2, "spins": "parallel", "J_meV": 0.04}, {"pair": "V–V", "distance_Å": 5.93, "neighbours": 2, "spins": "opposed", "J_meV": 0.06}, {"pair": "V–V", "distance_Å": 6.88, "neighbours": 2, "spins": "parallel", "J_meV": -0.02}, {"pair": "V–V", "distance_Å": 7.33, "neighbours": 2, "spins": "parallel", "J_meV": 0.01}, {"pair": "V–V", "distance_Å": 7.35, "neighbours": 2, "spins": "parallel", "J_meV": 0.03}]}, "structure": {"cell": {"a": 5.655, "b": 6.878, "c": 10.428, "beta": 114.37}, "sites": [["Ca", "4e", 0.0054, 0.0079, 0.2102], ["Ca", "4e", 0.271, 0.6406, 0.0576], ["V", "4e", 0.3741, 0.2049, 0.0847], ["O", "4e", 0.1412, 0.1639, 0.6356], ["O", "4e", 0.2601, 0.5287, 0.5352], ["O", "4e", 0.2974, 0.15, 0.4254], ["O", "4e", 0.3053, 0.7412, 0.286]], "relaxed_in": "r²SCAN+U (U = 1 eV on V)", "starting_structure": "a guess, made by putting other elements into another crystal's structure, and relaxing or resizing it with learned potentials"}, "ground_state": {"method": "r²SCAN+U", "program": "dft", "energy_above_hull_meV_per_atom": 45, "magnetic_order": "antiferromagnetic"}, "notes_on_the_results": {"notes": ["They are fitted to E = −Σ J e·e over pairs of unit vectors, so a positive J favours parallel spins. There are 11 couplings, out to 7.4 Å, which take in those of longer bonds. The fit has no separate term for one bond within that reach, at 7.33 Å, so its coupling is either missing or taken in by others. The fit misses the energies by 0.00 meV per spin, where those energies span 4.3 meV per spin.", "All of one atom's couplings add up to: V +4.04 meV. In such a sum each counts as positive where it favours this order. In the model, parallel spins lie 3.5 meV per spin above this order, with the structure held.", "In the model this order is stable against every small turn, so no spiral, canting or other order lies lower.", "The remaining notes are on the crystal's structure and ground state.", "Another structure of this formula, one built by analogy with a form of Ca₂MnO₄, in space group I4_1/acd, lies 33 meV per atom below the crystal."]}, "run_times": {"this_property": ["r²SCAN+U single point, 20 runs (spin-polarised): from 14 s (28 atoms, 30 k-points) to 46 s (56 atoms, 18 k-points) on 16 vCPUs (AMD EPYC), summing to 9.3 min.", "UppASD, classical Heisenberg Monte Carlo temperature scan with the model's ground state and spin waves (4 spins and 36 couplings per cell, supercells of some thousands of spins): 31 s on 16 vCPUs (Intel Xeon).", "Together these used 2.6 vCPU-hours."]}}